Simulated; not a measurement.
{"what": "The passage of one Ga atom through monolayer 1T-PtSe₂ with one Pt vacancy.", "series": ["Metals through monolayer 1T-PtSe₂ with one Pt vacancy (the metal changes)", "Ga through openings in monolayer 1T-PtSe₂ (the opening changes)", "Ga through sheets with one metal vacancy (the sheet changes)"], "method": "Plane-wave PAW DFT in our DFT code, with a smooth cutoff about 570 eV, Gaussian smearing of 0.01 eV, a dipole correction and a search for lower electronic states at each minimum and top. Structures, and every value that names no other method, are from r²SCAN+rVV10 on Γ alone, at its own lattice constant. The values of HSE06+rVV10, rev-vdW-DF2, RPBE are single points at those structures, and not their own minima or saddles. HSE06's rVV10 has our DFT code's own fitted damping. RPBE has no dispersion. Each value under energies includes the change that r²SCAN+rVV10 gave on a Γ-centred 3×3 k-mesh. The periodic cell is neutral, with one guest, and the sheet free-standing, with no substrate, metal film or field. Energies are static, with no zero-point or thermal terms, and with collinear spin and no spin–orbit coupling.", "search": "The learned potential PET-MAD-S 1.6 proposed the structures: it dropped the atom on up to ten spots of each face (or of one, where they're alike) and put it at 16 random places in the sheet, all within 2.7 Å of the defect's middle, and relaxed 4 ways through, of which 2 had their minima relaxed in DFT. The minima and tops given here were then relaxed in r²SCAN+rVV10, with every atom free and the cell fixed, the tops by a climbing elastic band. The atom was also dropped into the widest channel in r²SCAN+rVV10 itself. The path is the lowest over all those hops, which may be joined through copies by symmetry. Hops that looked far lower than the highest weren't climbed. No path was tried on which the atom stays behind in place of one of the sheet's, so a lower route may exist. In the empty opening one Se has moved into the Pt site. If no minimum had that Se back and the guest on that site, one was started so.", "lab_check": "The barriers are unchecked, as we found no measured one for a metal's passage through a known opening. Against related measurements, mostly on supported sheets or bulk crystals, r²SCAN+rVV10 missed two of our marks. Taking a top under the free atom's energy plus 0.3 eV as passable, it gave 4 of 5 reported outcomes (3 of them inferred with DFT's help), but not the only one that was blocked, Au at bilayer silica. For K on graphene it gave a binding 46% (0.46 eV) stronger, and a height just over 7% lower, than those on graphite, against marks of 25% and 7%. It met our marks on 6 bond lengths in graphene's holes (1.2% off on average; 4 are EXAFS fits of N-doped carbon powders) and on adatoms' sites and magnetism (5 of 6 right, but not Co's site).", "known_errors": "The search can miss a lower path or minimum. A second one, with other random starts and twice the effort, moved 5 of 58 random cases' barriers by over 0.1 eV: one down by 0.4 eV (53%), and four up by 8 to 14%. Another learned potential led DFT to a barrier over 0.1 eV lower in 2 of 27 (by 4 to 5%), and to such a deeper minimum in 1 of 28 (by 7% of its binding). Cells about twice as large moved 10 barriers by 0.05 eV on average (1.5% of their mean, but 45% of the smallest), and their binding energies by up to 7%, though the cases that depend most on the k-mesh weren't among them. In 4 cases VASP, on the same structures, differed by up to 0.02 eV in the barrier (at most 8%) and up to 0.13 eV in the binding energy (29% of that one).", "definitions": "A minimum counts if the guest has pulled none of the sheet's atoms from its place and lies within 3.5 Å of the defect's axis, or else only where no other was found. A landing is the lowest such one that an atom dropped from that side relaxed into, which can lie within the sheet, or at which the proposed paths stopped at over 1.8 Å from the middle on that side, if the way from there has the same top. A barrier is the path's top over that landing, so it leaves out the energy to get away again afterwards. The binding energy is the free atom's and the empty sheet's, less that of the deepest minimum that counts, which needn't lie on the path. A height is over the sheet's middle plane, as that lies about the atom. The solid metal is α-Ga. Here the atoms also count as in their places if all are within 1 Å of their sites in the perfect lattice, though moves and changed bonds count from the rebuilt empty opening.", "empty_sheet": {"cell": "Se32Pt15", "unstrained_lattice_constant_A": 3.684, "faces_are_alike": false, "widest_straight_channel_radius_to_the_nuclei_A": 1.81, "cell_moment_muB": {"r²SCAN+rVV10": 0.0, "HSE06+rVV10": 0.0, "rev-vdW-DF2": 0.0, "RPBE": 0.0}, "highest_filled_and_lowest_empty_level_from_the_upper_vacuum_eV": {"r²SCAN+rVV10": [-5.44, -4.6], "HSE06+rVV10": [-5.63, -4.49]}, "about": "This is the lowest form that was found from starts near the plain cut. One whose atoms have hopped to other sites could be lower.", "largest_move_as_the_opening_relaxed_A": 2.25, "rebuilt": "Its lowest form that was found, which is used here, has moved one Se from a height of -1.3 to -0.2 Å."}, "free_atom_moment_muB": {"r²SCAN+rVV10": 1.0, "HSE06+rVV10": 1.0, "rev-vdW-DF2": 1.0, "RPBE": 1.0}, "outcome": "A trap lies on the path, out of which the atom has to climb about 2.0 eV in r²SCAN+rVV10, more than the barrier from above. On the way from below the atom meets a trap, out of which it has to climb about 2.3 eV in r²SCAN+rVV10, more than the barrier from that side. In r²SCAN+rVV10 the opening holds the atom 4.3 eV more tightly than the perfect sheet does, so getting away costs more than passing.", "energies": {"barrier_from_above_eV": {"r²SCAN+rVV10": 0.03, "HSE06+rVV10": 0.1, "rev-vdW-DF2": 0.02, "RPBE": 0.01}, "barrier_from_below_eV": {"r²SCAN+rVV10": 1.49, "HSE06+rVV10": 1.55, "rev-vdW-DF2": 1.13, "RPBE": 0.93}, "binding_energy_eV": {"r²SCAN+rVV10": 6.1, "HSE06+rVV10": 6.23, "rev-vdW-DF2": 5.25, "RPBE": 4.69}, "top_over_the_free_atom_eV": {"r²SCAN+rVV10": -2.11, "HSE06+rVV10": -2.18, "rev-vdW-DF2": -1.89, "RPBE": -1.39}, "top_over_the_deepest_minimum_eV": {"r²SCAN+rVV10": 3.99, "HSE06+rVV10": 4.05, "rev-vdW-DF2": 3.36, "RPBE": 3.3}, "deepest_minimum_over_the_solid_metal_eV": {"r²SCAN+rVV10": -3.07}, "top_over_the_solid_metal_eV": {"r²SCAN+rVV10": 0.92}, "deepest_minimum_over_an_adatom_on_the_perfect_sheet_eV": {"r²SCAN+rVV10": -4.34, "HSE06+rVV10": -4.5, "rev-vdW-DF2": -3.53, "RPBE": -3.49}, "top_over_an_adatom_on_the_perfect_sheet_eV": {"r²SCAN+rVV10": -0.35, "HSE06+rVV10": -0.45, "rev-vdW-DF2": -0.17, "RPBE": -0.18}}, "agreement": {"barrier_from_above": "The 4 functionals span 0.09 eV, and agree on the sign.", "binding_energy": "The 4 functionals span 1.54 eV (25% of r²SCAN+rVV10's value), and agree on the sign.", "top_over_the_free_atom": "The 4 functionals span 0.79 eV (37% of r²SCAN+rVV10's value), and agree on the sign."}, "landing_from_above": {"height_A": 2.71, "nearest_neighbours_A": {"Se": [2.54, 2.56, 2.67]}, "guest_hirshfeld_moment_muB": 0.01, "guest_bader_charge_e": 0.67, "largest_move_of_a_sheet_atom_A": 0.31, "cell_moment_muB": {"r²SCAN+rVV10": 1.0, "HSE06+rVV10": 1.0, "rev-vdW-DF2": 1.0, "RPBE": 1.0}, "highest_filled_and_lowest_empty_level_from_the_upper_vacuum_eV": {"r²SCAN+rVV10": [-4.99, -4.55], "HSE06+rVV10": [-5.32, -4.43]}}, "landing_from_below": {"height_A": -1.05, "nearest_neighbours_A": {"Pt": [2.38, 2.38], "Se": [2.49]}, "guest_hirshfeld_moment_muB": 0.02, "guest_bader_charge_e": 0.8, "largest_move_of_a_sheet_atom_A": 0.39, "cell_moment_muB": {"r²SCAN+rVV10": 1.0, "HSE06+rVV10": 1.0, "rev-vdW-DF2": 1.0, "RPBE": 1.0}, "highest_filled_and_lowest_empty_level_from_the_upper_vacuum_eV": {"r²SCAN+rVV10": [-5.41, -5.09], "HSE06+rVV10": [-5.63, -5.02]}}, "deepest_minimum": {"height_A": 0.0, "nearest_neighbours_A": {"Se": [2.57, 2.58, 2.6, 2.6, 2.63, 2.64]}, "guest_hirshfeld_moment_muB": 0.02, "guest_bader_charge_e": 1.07, "sheet_bonds_opened": ["Se–Se from 2.60 to 3.55 Å", "Se–Se from 2.61 to 5.17 Å", "Se–Se from 2.68 to 3.82 Å", "Se–Se from 2.68 to 3.81 Å", "Se–Se from 2.60 to 3.51 Å"], "sheet_bonds_made": ["Pt–Se from 3.55 to 2.51 Å", "Pt–Se from 3.55 to 2.50 Å"], "largest_move_of_a_sheet_atom_A": 2.33, "cell_moment_muB": {"r²SCAN+rVV10": 1.0, "HSE06+rVV10": 1.0, "rev-vdW-DF2": 1.0, "RPBE": 1.0}, "highest_filled_and_lowest_empty_level_from_the_upper_vacuum_eV": {"r²SCAN+rVV10": [-5.92, -5.84], "HSE06+rVV10": [-6.12, -5.87]}}, "top_of_the_path": {"height_A": 2.66, "nearest_neighbours_A": {"Se": [2.52, 2.53, 2.69]}, "guest_hirshfeld_moment_muB": 0.02, "guest_bader_charge_e": 0.68, "sheet_bonds_opened": ["Se–Se from 2.61 to 3.15 Å"], "largest_move_of_a_sheet_atom_A": 0.45, "cell_moment_muB": {"r²SCAN+rVV10": 1.0, "HSE06+rVV10": 1.0, "rev-vdW-DF2": 1.0, "RPBE": 1.0}, "highest_filled_and_lowest_empty_level_from_the_upper_vacuum_eV": {"r²SCAN+rVV10": [-5.04, -4.75], "HSE06+rVV10": [-5.28, -4.72]}, "energy_of_bending_the_sheet_alone_eV": 0.56}, "path": {"about": "From above to below, in r²SCAN+rVV10, without the finer mesh. Energies count from the landing from above, and the images' include the smearing's entropy.", "steps": [{"minimum_eV": 0.0, "height_A": 2.71, "nearest_neighbours_A": {"Se": [2.54, 2.56, 2.67]}}, {"hop": "climbed", "top_eV": 0.02, "images_height_A": [2.71, 2.66, 2.42, 2.81, 2.49, 1.76, 0.69], "images_eV": [0.0, 0.02, -0.1, -0.06, -1.07, -2.06, -2.31], "images_cell_moment_muB": [1.0, 1.0, 1.0, 1.0, 1.0, 1.0, 1.0]}, {"minimum_eV": -2.31, "height_A": 0.69, "nearest_neighbours_A": {"Se": [2.39, 2.4, 2.42, 2.42]}}, {"hop": "not climbed, as it looked far lower than the highest"}, {"minimum_eV": -1.53, "height_A": 0.03, "nearest_neighbours_A": {"Se": [2.44, 2.44, 2.45], "Pt": [2.55, 2.55]}}, {"hop": "climbed", "top_eV": -0.34, "images_height_A": [0.03, 0.2, -0.06, -0.43, -0.86, -1.05], "images_eV": [-1.53, -1.06, -0.34, -0.57, -0.88, -1.06], "images_cell_moment_muB": [1.0, 1.0, 1.0, 1.0, 1.0, 1.0]}, {"minimum_eV": -1.06, "height_A": -1.05, "nearest_neighbours_A": {"Pt": [2.38, 2.38], "Se": [2.49]}}], "crosses_this_far_from_the_axis_A": 1.3}, "structures": {"about": "Cartesian positions in Å, from r²SCAN+rVV10, of the guest and of 24 of the sheet's atoms about its way.", "cell": [[14.737, 0.0, 0.0], [-7.368, 12.763, 0.0], [0.0, 0.0, 17.0]], "empty": ["Se 1.89 -1.15 1.36", "Se 0.00 -0.21 -0.15", "Pt -1.84 3.14 -0.05", "Se 0.00 2.02 1.21", "Se -1.96 1.08 -1.46", "Pt 1.82 -3.24 0.06", "Se 3.75 -4.32 1.33", "Se 1.82 -5.30 -1.30", "Pt 3.67 -0.04 -0.03", "Se 5.50 -1.11 1.29", "Se 3.62 -2.17 -1.35", "Pt 1.84 3.14 -0.05", "Se 3.67 2.09 1.30", "Se 1.96 1.08 -1.46", "Se 0.00 4.22 -1.39", "Se -3.75 -4.32 1.33", "Pt -3.67 -0.04 -0.03", "Se -1.89 -1.15 1.36", "Se -3.62 -2.17 -1.35", "Se -3.67 2.09 1.30", "Pt 0.00 -6.42 0.01", "Pt -1.82 -3.24 0.06", "Se 0.00 -4.28 1.34", "Se -1.82 -5.30 -1.30"], "landing_from_above": ["Ga 0.01 -2.08 2.76", "Se 2.00 -1.18 1.47", "Se -0.01 -0.14 -0.29", "Pt -1.83 3.16 -0.04", "Se 0.00 2.28 1.39", "Se -1.87 1.07 -1.43", "Pt 1.84 -3.28 0.14", "Se 3.83 -4.38 1.39", "Se 1.83 -5.29 -1.29", "Pt 3.67 -0.03 -0.07", "Se 5.50 -1.08 1.25", "Se 3.58 -2.21 -1.31", "Pt 1.83 3.17 -0.04", "Se 3.68 2.09 1.27", "Se 1.86 1.06 -1.42", "Se 0.00 4.24 -1.37", "Se -3.80 -4.36 1.36", "Pt -3.68 -0.03 -0.08", "Se -2.00 -1.18 1.46", "Se -3.58 -2.20 -1.33", "Se -3.68 2.09 1.27", "Pt 0.00 -6.46 -0.04", "Pt -1.85 -3.28 0.12", "Se -0.01 -4.38 1.39", "Se -1.82 -5.29 -1.31"], "landing_from_below": ["Ga 0.00 -2.30 -1.10", "Se 1.95 -1.21 1.32", "Se 0.00 -0.02 -0.09", "Pt -1.84 3.16 0.00", "Se 0.00 2.33 1.45", "Se -1.93 1.10 -1.42", "Pt 1.93 -3.27 -0.09", "Se 3.79 -4.37 1.39", "Se 1.88 -5.39 -1.38", "Pt 3.69 -0.04 -0.05", "Se 5.51 -1.10 1.29", "Se 3.74 -2.18 -1.38", "Pt 1.84 3.16 0.00", "Se 3.69 2.08 1.30", "Se 1.93 1.10 -1.42", "Se 0.00 4.22 -1.33", "Se -3.79 -4.37 1.39", "Pt -3.69 -0.04 -0.05", "Se -1.95 -1.21 1.32", "Se -3.74 -2.18 -1.38", "Se -3.69 2.08 1.30", "Pt 0.00 -6.43 -0.07", "Pt -1.93 -3.27 -0.09", "Se 0.00 -4.27 1.21", "Se -1.88 -5.38 -1.38"], "deepest_minimum": ["Ga -0.01 -0.02 0.00", "Se 1.92 -1.12 1.41", "Se 0.00 -2.19 -1.37", "Pt -1.83 3.17 -0.02", "Se 0.01 2.19 1.37", "Se -1.93 1.11 -1.41", "Pt 1.84 -3.19 0.01", "Se 3.69 -4.26 1.34", "Se 1.84 -5.31 -1.33", "Pt 3.66 0.00 0.02", "Se 5.52 -1.07 1.34", "Se 3.67 -2.12 -1.31", "Pt 1.84 3.19 0.00", "Se 3.68 2.13 1.34", "Se 1.89 1.11 -1.37", "Se 0.00 4.25 -1.34", "Se -3.68 -4.24 1.33", "Pt -3.68 0.00 -0.01", "Se -1.90 -1.10 1.38", "Se -3.69 -2.13 -1.33", "Se -3.67 2.12 1.31", "Pt 0.00 -6.38 0.00", "Pt -1.84 -3.18 0.00", "Se 0.00 -4.26 1.33", "Se -1.83 -5.30 -1.33"], "top_of_the_path": ["Ga 0.00 -2.04 2.72", "Se 2.05 -1.21 1.51", "Se 0.00 -0.18 -0.35", "Pt -1.83 3.18 -0.03", "Se 0.00 2.39 1.46", "Se -1.83 1.06 -1.40", "Pt 1.84 -3.29 0.14", "Se 3.80 -4.36 1.35", "Se 1.81 -5.29 -1.32", "Pt 3.67 -0.03 -0.07", "Se 5.50 -1.08 1.24", "Se 3.57 -2.21 -1.32", "Pt 1.83 3.18 -0.03", "Se 3.68 2.08 1.27", "Se 1.83 1.06 -1.40", "Se 0.00 4.24 -1.36", "Se -3.79 -4.36 1.35", "Pt -3.67 -0.03 -0.07", "Se -2.05 -1.21 1.50", "Se -3.57 -2.20 -1.33", "Se -3.68 2.08 1.27", "Pt 0.00 -6.46 -0.05", "Pt -1.85 -3.29 0.14", "Se 0.00 -4.38 1.40", "Se -1.80 -5.29 -1.32"]}, "run_times": ["relaxation with r²SCAN+rVV10 in our DFT code (3 atoms): 9 s on 8 vCPUs (AMD EPYC).", "starting structures, relaxed by the learned potential PET-MAD-S 1.6 (47 atoms): 36 s on 4 vCPUs (AMD EPYC).", "r²SCAN+rVV10 relaxations in our DFT code, with searches for lower electronic states, 34 runs (47 to 48 atoms): 65 to 1,157 s each on 16 vCPUs (AMD EPYC, AMD EPYC 9755, Intel Xeon).", "a search for resting places and paths, by the learned potential PET-MAD-S 1.6 (48 atoms): 222 s on 8 vCPUs (AMD EPYC).", "r²SCAN+rVV10 climbing elastic band in our DFT code, with a search for lower electronic states at its top, 3 runs (48 atoms): 1,404 to 2,721 s each on 16 vCPUs (AMD EPYC 9755, Intel Xeon).", "single points in our DFT code, with searches for lower electronic states, by r²SCAN+rVV10, rev-vdW-DF2, RPBE, 6 runs (1 to 48 atoms): 241 to 2,283 s each on 16 vCPUs (AMD EPYC, AMD EPYC 9755, Intel Xeon).", "HSE06+rVV10 single point in our DFT code, started from r²SCAN+rVV10's, with searches for lower electronic states, 4 runs (48 atoms): 26 to 66 s each on one H100.", "single points in our DFT code, with searches for lower electronic states, by r²SCAN+rVV10 (47 atoms): 668 s on 16 vCPUs (Intel Xeon).", "HSE06+rVV10 single point in our DFT code, started from r²SCAN+rVV10's, with searches for lower electronic states, 2 runs (1 to 47 atoms): 26 to 75 s each on one H200.", "r²SCAN+rVV10 relaxation of the solid metal in our DFT code (4 atoms): 20 s on 8 vCPUs (AMD EPYC)."]}